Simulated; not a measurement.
{"film": "amorphous In–Ga–Zn oxide (In:Ga:Zn = 2:3:1)", "defect": "one added H", "method": "Plane-wave PAW DFT in VASP 6.6.1, with the potentials In_d, Ga_d_GW, Zn, O and H, at 450 eV, in a periodic amorphous cell of about 72 metal atoms, made self-consistent at the one k-point (¼, ¼, ¼). Each run begins with a rough one in PBEsol, which in a charged cell gives a BRMIX warning, as it starts from neutral atoms. Every run is a single point at a structure that r²SCAN relaxed in our DFT code, in a cell that a learned potential had quenched. A defect's structure is a minimum from a search about one site. It needn't be the lowest there, nor its charge the stable one. The cell has one defect for about 100 O, and a uniform background cancels any charge. Its O are matched to the perfect film's by the least movement, which also names any vacant site, and a distance from the defect is from the nearest of that site and its H. r²SCAN and LAK are meta-GGAs, and HSE06 is a screened hybrid. A quadrupole coupling, as NMR sees it, is C_Q = eQV_zz/h, where V_zz is the largest principal value in size of the electric field gradient at the nucleus, with the atoms at rest and no spin. η is that tensor's asymmetry, from 0 to 1, and near 1 the sign of C_Q means little. Q is 2.85783 for ²H, −25.58 for ¹⁷O, 772 for ¹¹⁵In, 107 for ⁷¹Ga and 122 for ⁶⁷Zn, in mb (Pyykkö, Mol. Phys. 116, 1328, 2018), the last good to 8%. The cores are frozen, so their polarisation is left out. The atoms described are any H, any hydroxyl's O, the nearest metal to any H on metal and, where electrons are trapped, the nearby metal or pair of metals whose spheres gain most s electrons in r²SCAN. Beside an H, those must also match the metals that hold the electrons in our DFT code. If that leaves no O or no metal, the most changed one is added, which is that within 4 Å whose 1s level the defect moves most, up or down. In, Ga and Zn count as bonded to O within 2.65, 2.35 and 2.5 Å, and to H within 2.45, 2.2 and 2.25, and H to O within 1.3.", "film's_making": "The film is modelled by 8 cubic, periodic and stoichiometric cells of 174 atoms, with no surface and no hydrogen of their own. A learned potential cooled each from a melt, at 10 K/ps from 1,900 to 700 K, at no pressure. r²SCAN relaxed the cells to zero pressure, though a cube keeps a shear stress of about 1 GPa, and aged them: it put a vacancy (neutral, and +2) or a proton at each O, or a hydride beside each metal atom, relaxed, undid that and relaxed again, and kept any form that was over 0.04 eV lower with no O–O or metal–metal bond. A wider search can still find lower ones. A sputtered or ALD film isn't made so, and its structure may differ.", "known_errors": "Against PySCF's r²SCAN with all electrons in 11 small molecules, the gradients at In, Ga and Zn were on average 10 to 12% too small with the usual potentials, and 2 to 4% with semicore ones, which free the next s and p shells. With either they were about 4% too small at O, and 3% too large at H. In four cells of amorphous InGaZnO₄, semicore potentials raised In's by 10%, Ga's by 9% and Zn's by 4%. No value here is corrected for that. In five defects' cells with the usual potentials, a cutoff of 600 eV or four k-points moved an element's in r²SCAN by under 1% on average. No larger cell was tried, and no second code has repeated a film.", "lab_check": "Against seven measured couplings of Zn, Ga and O in crystalline oxides and hydroxides, r²SCAN's median miss was 20%, which misses our bar of 15%, LAK's 20% and HSE06's 18%. r²SCAN's were 20 to 26% too small at three Ga, 43% at the one Zn, and up to 17% too large at three O. With semicore potentials, which we tried afterwards, its median miss was 18%. We found none at In or H, or in a film.", "series": "Quadrupole couplings: added H atoms in amorphous In–Ga–Zn oxide (In:Ga:Zn = 2:3:1)", "cell": {"name": "cell 7, site 160", "atoms_with_no_defect": "In24 Ga36 Zn12 O102", "side_Å": 12.98, "film's_density_g/cm³": 5.81}, "charge": "+1", "hydrogen_is": "a hydroxyl", "atoms_within_4_Å_of_the_defect_or_described_below,_by_their_numbers_in_this_cell,_xyz_in_Å": "H 174: 0.00 0.00 0.00; O 82: -0.62 0.00 0.79; O 106: 0.93 0.01 -1.34; Ga 30: -0.02 -1.35 -2.19; Zn 63: 2.62 -0.08 -0.19; In 7: -2.43 1.08 0.19; In 16: 0.53 -0.18 2.65; In 6: -1.53 -2.14 0.75; In 1: 0.55 2.01 -1.98; O 97: -0.55 -2.68 -0.97; O 94: 1.35 2.66 -0.11; O 128: -1.52 2.11 -1.49; O 169: 2.29 -1.95 -0.11; O 163: 0.13 -2.24 2.10; O 172: -2.95 -0.95 -0.23; O 168: 2.60 -0.31 2.03; Ga 39: 0.40 3.02 1.44; O 110: -1.16 -0.26 -3.15; O 160: -1.42 2.83 1.17; O 139: 0.39 1.88 2.89; Zn 68: 2.14 -2.41 1.67", "about_this_form": ["This form is a minimum in r²SCAN, but not in HSE06. Relaxing it in HSE06 in our DFT code led to another structure, with a move of 0.6 Å and a formation energy about 0.1 eV lower. All values here, HSE06's included, are at r²SCAN's structure.", "The film doesn't go back once this defect is undone, so its changes include a lasting rearrangement."], "nuclei": [{"nucleus": "²H of atom 174", "is": "a hydroxyl's H", "neighbours_(and_how_many_O_each_metal_has)": "nearest O at 1.005 and 1.63 Å; its O has In at 2.19 Å (6 O), In at 2.20 Å (6 O), In at 2.32 Å (5 O)", "C_Q_MHz": {"r²SCAN": 0.18, "LAK": 0.177, "HSE06": 0.179}, "η": {"r²SCAN": 0.05, "LAK": 0.05, "HSE06": 0.06}}, {"nucleus": "¹⁷O of atom 82", "is": "a hydroxyl's O", "neighbours_(and_how_many_O_each_metal_has)": "In at 2.19 Å (6 O), In at 2.20 Å (6 O), In at 2.32 Å (5 O); H at 1.005 Å", "from_the_defect_Å": 1.01, "in_the_perfect_film": "In at 2.17 Å (5 O), In at 2.21 Å (6 O), In at 2.21 Å (5 O), In at 2.23 Å (6 O)", "moved_from_there_Å": 1.45, "in_the_perfect_film_in_r²SCAN": {"C_Q_MHz": 1.06, "η": 0.33}, "C_Q_MHz": {"r²SCAN": -4.5, "LAK": -4.83, "HSE06": -4.44}, "η": {"r²SCAN": 0.73, "LAK": 0.63, "HSE06": 0.76}}, {"nucleus": "¹¹⁵In of atom 7", "is": "the most changed metal within 4 Å", "neighbours": "O at 2.13, 2.16, 2.18, 2.19, 2.26 and 2.26 Å; nearest metal Zn at 2.86 Å", "from_the_defect_Å": 2.67, "in_the_perfect_film": "O at 2.20, 2.21, 2.22, 2.26, 2.32 and 2.34 Å; nearest metal Zn at 2.90 Å", "moved_from_there_Å": 0.23, "in_the_perfect_film_in_r²SCAN": {"C_Q_MHz": -152, "η": 0.98}, "C_Q_MHz": {"r²SCAN": 150, "LAK": 149, "HSE06": 159}, "η": {"r²SCAN": 0.53, "LAK": 0.54, "HSE06": 0.56}}], "other_atoms_within_4_Å": {"columns": "the atom (and its neighbours), its distance from the defect in Å, C_Q in MHz in the perfect film in r²SCAN, the same here in r²SCAN, LAK and HSE06, and η here in r²SCAN", "rows": ["O 106 (InGaZn) 1.63 -4.42 -4.34 -4.21 -4.47 0.61", "Ga 30 (4 O, was 5 O) 2.57 29.7 31.9 32.1 33.2 0.19", "Zn 63 (4 O) 2.63 24.3 -33.8 -34.2 -35.1 0.93", "In 16 (6 O, was 5 O) 2.71 264 -167 -167 -176 0.68", "In 6 (5 O) 2.74 161 235 232 247 0.68", "In 1 (5 O) 2.88 -130 186 183 195 0.69", "O 97 (In2Ga, was In3Ga) 2.91 -2.08 3.48 3.20 3.68 0.79", "O 94 (InGa2) 2.98 5.16 5.35 4.98 5.60 0.44", "O 128 (In3Zn) 3.00 -1.92 -2.01 -1.88 -2.17 0.70", "O 169 (GaZn2) 3.01 4.21 3.65 3.35 3.81 0.66", "O 163 (In2Zn2) 3.07 3.07 3.05 2.80 3.21 0.88", "O 172 (In2Ga, was In2Ga2) 3.11 -1.16 5.43 5.03 5.68 0.12", "O 168 (InGaZn2) 3.31 -4.90 -4.44 -4.23 -4.61 0.39", "Ga 39 (4 O) 3.37 15.4 -8.2 -8.1 -8.5 0.88", "O 110 (In2Ga, was In2GaZn) 3.37 -2.27 3.41 3.08 3.66 0.79", "O 160 (In2GaZn) 3.38 3.41 3.26 3.04 3.39 0.34", "O 139 (In2Ga) 3.47 4.30 4.40 4.14 4.53 0.37", "Zn 68 (5 O) 3.63 -31.6 -37.5 -37.8 -39.1 0.37"]}, "run_times": ["r²SCAN ground state, with core levels and field gradients, in VASP, 2 runs (174 to 175 atoms): 714 to 748 s each on 16 vCPUs (AMD EPYC).", "LAK ground state, with core levels and field gradients, in VASP (175 atoms): 567 s on 16 vCPUs (AMD EPYC).", "HSE06 ground state, with core levels and field gradients, in VASP (175 atoms): 4,679 s on 16 vCPUs (AMD EPYC)."]}